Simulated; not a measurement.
{"formula": "Li3CeY2Te6", "space_group": "C2/m", "property": "refractive index and optical absorption", "method": {"name": "r²SCAN+rVV10 by independent particles, moved to HSE06's gap, without excitons, local fields, phonons or spin–orbit coupling", "program": "dft", "known_error": "We have no test on magnets, and in our tests on 54 other crystals with direct gaps over 1.2 eV, it missed the refractive index measured below the gap by 3% on average."}, "notes": ["Spin–orbit coupling, which is left out, splits a partly filled f shell, and may change the gap and this spectrum markedly.", "The onsets share the error of HSE06's gap. We have no test on such magnets, and in our tests on 44 magnetic insulators of 3d metals HSE06 missed the measured gap by 0.7 eV on average.", "Coordinates of k are in the reciprocal axes of the conventional cell.", "The remaining notes are on the crystal's structure and ground state.", "r²SCAN leaves the 4f electron of trivalent Ce at the Fermi level, which can make an insulator a metal. A partly filled 4f shell has several states in r²SCAN, and a calculation can end in one that is up to 0.1 eV per atom above the lowest.", "Beside the open 4f shell of trivalent Ce, Eu or Yb, the gap in r²SCAN+rVV10 usually opens at the 4f levels, and was 4 to 8 times too narrow in our tests on five oxides.", "r²SCAN+rVV10 can choose the wrong magnetic order, or give one to a crystal that really has none."], "caution": "Some of these results are doubtful; see the notes after them.", "structure": {"cell": {"a": 7.589, "b": 13.146, "c": 7.467, "beta": 109.81}, "sites": [["Li", "2a", 0, 0, 0], ["Li", "4g", 0, 0.3337, 0], ["Ce", "2d", 0, 0.5, 0.5], ["Y", "4h", 0, 0.1668, 0.5], ["Te", "4i", 0.2436, 0, 0.7582], ["Te", "8j", 0.243, 0.1712, 0.2428]], "relaxed_in": "r²SCAN+rVV10", "starting_structure": "a calculated one from the Alexandria database"}, "values": {"refractive_index_at_long_wavelengths": 2.52, "electronic_permittivity": 6.33, "refractive_index_at_589_nm": 2.68, "refractive_index_at_589_nm_by_polarisation": {"perpendicular to the ab plane": 2.6, "along a": 2.72, "along b": 2.72}, "birefringence_at_long_wavelengths": 0.083, "birefringence_at_589_nm": 0.116, "abbe_number": null, "onset_of_direct_absorption_at_1_per_μm_eV": 3.33, "onset_above_band_gap_eV": 1.75, "onset_of_direct_absorption_at_10_per_μm_eV": 3.9, "direct_absorption_at_589_nm_per_μm": 0, "efficiency_of_an_ideal_solar_cell_0.5_μm_thick_by_direct_absorption_percent": 3.7}, "ground_state": {"method": "r²SCAN+rVV10", "program": "dft", "energy_above_hull_meV_per_atom": 7, "magnetic_order": "ferromagnetic", "kind_of_order_is_decided_in_this_method": false}, "notes_on_the_results": {"notes": ["Every transition is moved up by 1.46 eV, which makes the least direct gap 2.21 eV, as in HSE06. The band gap in HSE06 is 1.57 eV, and without a phonon or the flip of a spin nothing is absorbed between the two.", "The transition across r²SCAN+rVV10's least direct gap, at the zone-boundary point k = (0, 1, 0), is weak: its Kane energy 2|p|²/m is 0.01 eV, as a mean over polarisations. The first transition at that point whose mean Kane energy is 1 eV or more lies 1.79 eV higher.", "Direct absorption that is under 1 per μm, but can still matter in a thick piece, begins at the least direct gap of 2.21 eV.", "The polarisations' onsets lie close together: their spread, from where one reaches 1 per μm to where all do, is 0.06 eV.", "Up to 9 eV, the mean ε₂, smoothed by 0.1 eV, has peaks of 14 at 4.3 eV and 11 at 6.7 eV.", "The mean index rises by 0.1287 from 656 to 486 nm, for an Abbe number of 13.1, which doesn't count, since the crystal absorbs at or near those wavelengths.", "Sunlight (AM1.5G) offers 26.4 mA/cm² above the band gap of 1.57 eV, of which a film 500 nm thick on a mirror, with no reflection at its front, absorbs 3.3 by direct transitions. With only the radiative loss of a perfect absorber with that gap, a film's efficiency would be 3.7%. That is as uncertain as the absorption near the edge.", "The shift exceeds the gap that it corrects, so the strength of the absorption near the edge is uncertain. Where that absorption is strong, the index is uncertain too, even at long wavelengths. In a magnet one shift for all transitions is crude, and those within an ion's own shell, which colour many such crystals, are missing. If p, d or f levels of Te form a band edge, spin–orbit coupling mixes them, which can brighten a weak or forbidden transition, though not one that parity forbids. r²SCAN+rVV10 misplaces the f levels of Ce, so the transitions from or to them are unreliable.", "The remaining notes are on the crystal's structure and ground state.", "The magnetic order is undecided, since the lowest states are too close to rank with confidence. The spins lie 7.5 Å or more apart and hardly couple, so they would be paramagnetic at all but the lowest temperatures."]}, "run_times": {"this_property": ["HSE06 single point with band energies (12 atoms, 3×3×3 k-mesh, bands at 7 k-points, spin-polarised): 9.6 min on 16 vCPUs (Intel Xeon).", "r²SCAN+rVV10 single point with independent-particle optics, 2 runs (12 atoms, 120 k-points, spin-polarised): 82 s (1 k-point for the optics, 42 empty bands) and 12 min (84 empty bands, k·p interpolation between the k-points) on 16 vCPUs (Intel Xeon).", "Together these used 6.0 vCPU-hours."]}}